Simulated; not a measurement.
{"formula": "Sr2CuAg4Al5", "space_group": "Amm2", "property": "Bader charges", "method": {"name": "r²SCAN, with Bader's analysis of the density", "program": "our DFT code", "known_error": "In our tests on over 100 crystals, our DFT code's and VASP's mean charges of an element differed by 0.01 e in the median, and by about 0.3 e at most, in perchlorates, where our DFT code's match a calculation with all the electrons."}, "notes": ["Sites are numbered by element in the order of the structure's list, and are given only where an element's atoms differ by 0.05 e or more.", "A Bader charge is not an oxidation state: in a salt it's usually smaller, and in an alloy it also counts how the atoms share the space.", "Our own script averages the atoms' charges, and gives any maximum of the density on a bond between two like atoms of a non-metal or metalloid to those atoms.", "Electrons between the atoms, as in an electride, count as an atom's unless the density has a maximum there."], "values": {"mean_charges_e": {"Sr": 1.4, "Cu": -1.11, "Ag": -1.39, "Al": 0.77}, "charges_of_unlike_sites_e": {"Ag1": -1.25, "Ag2": -1.53, "Al1": 0.08, "Al2": 0.95}, "mean_basin_volumes_Å3": {"Sr": 20.5, "Cu": 20.6, "Ag": 28.7, "Al": 14.0}}, "structure": {"cell": {"a": 5.427, "b": 10.468, "c": 8.668}, "sites": [["Sr", "2a", 0, 0, 0], ["Sr", "2b", 0.5, 0, 0.3636], ["Cu", "2a", 0, 0, 0.6231], ["Ag", "4d", 0, 0.1845, 0.3974], ["Ag", "4e", 0.5, 0.1887, 0.9506], ["Al", "2b", 0.5, 0, 0.7564], ["Al", "8f", 0.2455, 0.2058, 0.6718]], "relaxed_in": "r²SCAN", "starting_structure": "a calculated one, made by putting other elements into a structure from the Materials Project or the Crystallography Open Database and relaxing it with the learned potential PET-OMat"}, "ground_state": {"method": "r²SCAN", "program": "our DFT code", "energy_above_hull_meV_per_atom": 17, "magnetic_order": "none"}, "run_times": {"this_property": ["Our DFT code, r²SCAN single point with Bader charges (12 atoms, 360 k-points): 22 s on 16 vCPUs (AMD EPYC)."]}}